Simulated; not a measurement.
{"formula": "Na5Mo2F13", "space_group": "C2/m", "property": "relaxed structure and formation energy", "method": {"name": "r²SCAN+U (U = 2.7 eV on Mo)", "program": "dft", "known_error": "On oxides and halides with a U in our tests, it missed measured formation enthalpies by 0.03 eV per atom and volumes by 1% on average. Its competing phases and elements may have used any of our builds. Put on one zero, their energies agreed within 0.13 meV per atom in nine of ten, but about one magnetic run in fifty ended in another state."}, "notes": ["A learned potential took the relaxation's first steps, and DFT finished it. No distortion of lower symmetry was looked for, except any that an order of spins or orbitals brings, so the crystal may be unstable against one.", "The hull is built from a list of measured and predicted phases of these elements, in the same method. Most of those were relaxed by a learned potential and then loosely by DFT, which in a few left the potential's cell as it was.", "The energies of the metals with a U, and of O₂, F₂ and Cl₂, each have a shift that is fitted to measured formation enthalpies.", "In our tests on fluorides of Cr and Co, the method favoured the metal's higher valence by about 0.2 eV per metal atom, which bears on the energy above the hull.", "A label such as Na1 counts that element's sites, in the structure's order.", "The formation energy is relative to bcc Na, Mo's fitted energy and F₂'s fitted energy.", "Our list of phases has no other structure of this formula, so none was compared.", "The gap in r²SCAN+U may be too narrow, but a U on Mo or W can also open a gap in a crystal that is really a metal.", "r²SCAN+U can choose the wrong magnetic order, or give one to a crystal that really has none."], "caution": "Some of these results are doubtful; see the notes after them.", "values": {"formation_energy_eV_per_atom": -2.95, "energy_above_hull_meV_per_atom": 0, "band_gap_eV": 3.65, "gap_is_direct": true, "least_direct_gap_eV": 3.65, "density_g_per_cm3": 3.59, "volume_Å3_per_atom": 12.79, "magnetic_order": "antiferromagnetic", "kind_of_order_is_decided_in_this_method": true, "net_moment_μB_per_formula_unit": 0.0, "dimensions_of_bonding": 3, "is_polar": false, "nearest_neighbours_Å": {"Mo–F": 2.0, "Na–F": 2.28}, "neighbours": {"Na1 and Na3": "8 F at 2.30 to 2.51 Å [distorted NaF₈ cube]", "Na2": "6 F (2 at 2.28, 2 at 2.29 and 2 at 2.32 Å) [distorted NaF₆ trigonal prism]", "Mo": "7 F at 2.00 to 2.07 Å", "F1": "2 Mo at 2.07 Å (180° apart)", "F2, F3 and F4": "1 Mo at 2.00 to 2.03 Å and 3 Na at 2.28 to 2.51 Å"}, "shortest_distances_of_other_pairs_Å": {"Na–Mo": 3.47, "Na–Na": 3.51}, "lowest_mixture_of_other_formulas": [{"formula": "Na2MoF6", "space_group": "P2_1/c", "share_of_atoms": 0.9, "formation_energy_eV_per_atom": -2.936, "structure_is_by_analogy": true}, {"formula": "NaF", "space_group": "Fm-3m", "share_of_atoms": 0.1, "formation_energy_eV_per_atom": -2.962, "structure_is_from": "the Materials Project"}], "energy_above_that_mixture_meV_per_atom": -11}, "structure": {"cell": {"a": 11.421, "b": 5.436, "c": 8.302, "beta": 97.01}, "sites": [["Na", "2a", 0, 0, 0], ["Na", "4i", 0.1623, 0, 0.4258], ["Na", "4i", 0.28, 0, 0.8463], ["Mo", "4i", 0.4262, 0, 0.2593], ["F", "2d", 0, 0.5, 0.5], ["F", "8j", 0.0594, 0.2619, 0.2461], ["F", "8j", 0.1344, 0.2795, 0.9256], ["F", "8j", 0.1824, 0.2621, 0.6434]], "relaxed_in": "r²SCAN+U (U = 2.7 eV on Mo)", "before_relaxation": {"source": "a calculated one from the Open Quantum Materials Database", "space_group": "C2/m", "cell": {"a": 11.132, "b": 5.322, "c": 8.173, "beta": 96.6}, "sites": [["Na", "2a", 0, 0, 0], ["Na", "4i", 0.1595, 0, 0.427], ["Na", "4i", 0.2805, 0, 0.8449], ["Mo", "4i", 0.4255, 0, 0.2568], ["F", "2d", 0, 0.5, 0.5], ["F", "8j", 0.062, 0.2554, 0.2435], ["F", "8j", 0.1366, 0.2745, 0.9302], ["F", "8j", 0.1845, 0.256, 0.642]]}}, "notes_on_the_results": {"notes": ["Through their 8 F, Na1 and Na3 each share edges with 8 Na and 4 Mo. Through its 6 F, Na2 shares edges with 6 Na and 1 Mo, and corners with 4 Mo. Through its 7 F, Mo shares edges with 7 Na, and corners with 4 Na and 1 Mo.", "The relaxed crystal is itself among the listed phases, one from OQMD.", "In rougher runs, whose k-points may differ, another magnetic order lies only 2.0 meV per Mo above the one that is given, and has a gap in r²SCAN+U that is about 0.3 eV narrower.", "Occupations of the d shells' natural orbitals, out of 1 for each spin, with U = 2.7 eV on Mo: Mo, majority 0.98 × 2, 0.28, 0.26 × 2 and minority 0.26, 0.23 × 2, 0.14 × 2.", "The electrons with a U may settle in several states, and this is the lowest that a search found in this cell.", "The band gap is direct, at a point near k = (0.09, 0.47, 0). The valence bands are as high at the zone-boundary point k = (0.5, 0.5, −0.5), to within 0.01 eV. The conduction bands are as low at the zone-boundary point k = (0.5, 0.5, 0), to within 0.01 eV. Here k is in the reciprocal axes of the conventional cell."]}, "run_times": {"relaxation_and_ground_state": ["The learned potential PET-MAD, first guess at the structure, which DFT may not use (20 atoms): 10 s on 4 vCPUs (Intel Xeon).", "r²SCAN+U single point, 10 runs (20 atoms): from 13 s (30 k-points, light settings) to 32 s (24 k-points, spin-polarised, light settings) on 4 vCPUs (Intel Xeon), summing to 3.5 min.", "r²SCAN+U single point, 12 runs (spin-polarised): from 7 s (40 atoms, 16 k-points, light settings) to 22 s (20 atoms, 180 k-points) on 16 vCPUs, summing to 2.3 min.", "r²SCAN+U search for the lowest filling of the orbitals, 2 runs (20 atoms, 15 k-points, spin-polarised, light settings): 27 to 80 s each on 4 vCPUs (Intel Xeon).", "r²SCAN+U relaxation (20 atoms, 36 k-points, spin-polarised, 6 steps): 12 s on 16 vCPUs (AMD EPYC).", "r²SCAN+U single point with band energies, 2 runs (20 atoms, 180 k-points, spin-polarised): 35 s (bands at 48 k-points) and 46 s (bands at 86 k-points) on 16 vCPUs.", "Together these used 83 vCPU-minutes."]}}